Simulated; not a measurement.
{"series": "A free film of polar orthorhombic (Pca2₁) Hf0.5Zr0.5O2 with (011) faces, at its crystal's own lattice, with 1 × (F⁻ added on the polarisation's positive face and O replaced by F on its negative one) in the cell", "what_changes": "the thickness", "about": "These values are gathered from the members' own records, and the series may have further members that aren't given here. A pair of members is compared in the methods that have both. The methods disagree on it if two put it in opposite orders, each by more than any stated margin, and it's otherwise too close to tell if one is within that margin. Signs are counted likewise. A percentage is null where the mean size is within the margin. Agreement between methods doesn't show that they're right.", "quantities": [{"quantity": "the mean surface energy of its two faces, against free HF and H2O at 0 K, in J/m²", "methods_and_checks": ["Single points, in VASP unless another code is named, on r²SCAN+rVV10 structures that the learned potential PET-MAD searched, at 0 K with static nuclei. One-shot HSE06 is HSE06's energy and levels on r²SCAN+rVV10's orbitals, without self-consistency. It hasn't been checked against measurements. A search with twice the effort, from another seed, found a lower form, by over 0.02 J/m², in 3 of 34 films with an ending or moved ions that keep their phase. The largest gain was 0.09 J/m², or 8% of their mean surface energy. The records give the forms so found, but a film with no such start may have missed as much."], "members": [{"member": "4 layers", "note": "The bare film that its change counts from is only metastable, 0.52 J/m² over one that has left the phase, in r²SCAN+rVV10.", "r²SCAN+rVV10": 1.09, "r²SCAN": 0.861, "PBEsol": 0.806, "LDA": 0.986, "one-shot HSE06": 0.768, "HSE06": 0.765}, {"member": "6 layers", "note": "The bare film that its change counts from lies on another cut of the crystal, so that change includes rearranging the film from one cut to the other. The bare film that its change counts from is only metastable, 0.51 J/m² over one that has left the phase, in r²SCAN+rVV10.", "r²SCAN+rVV10": 1.186, "r²SCAN": 0.951, "PBEsol": 0.897, "LDA": 1.081, "one-shot HSE06": 0.861, "HSE06": 0.858}, {"member": "8 layers", "note": "The bare film that its change counts from is only metastable, 0.35 J/m² over one that has left the phase, in r²SCAN+rVV10.", "r²SCAN+rVV10": 1.183, "r²SCAN": 0.946, "PBEsol": 0.892, "LDA": 1.075, "one-shot HSE06": 0.857, "HSE06": 0.854}, {"member": "12 layers", "note": "The bare film that its change counts from lies on another cut of the crystal, so that change includes rearranging the film from one cut to the other. The bare film that its change counts from is only metastable, 0.46 J/m² over one that has left the phase, in r²SCAN+rVV10.", "r²SCAN+rVV10": 1.187, "r²SCAN": 0.948, "PBEsol": 0.895, "LDA": 1.08, "one-shot HSE06": 0.861}], "agreement": {"margin": 0.02, "all methods": {"on_each_member's_sign": {"agree": 4, "disagree": 0}, "on_each_pair's_order": {"agree": 3, "disagree": 0, "too_close_to_tell": 3}}, "r²SCAN against r²SCAN+rVV10": {"on_each_member's_sign": {"agree": 4, "disagree": 0}, "on_each_pair's_order": {"agree": 3, "disagree": 0, "too_close_to_tell": 3}, "mean_difference": -0.235, "mean_absolute_difference_as_percent_of_the_mean_size": 20.2, "mean_absolute_difference_in_changes_between_members_as_percent_of_their_mean_size": 10.9}, "PBEsol against r²SCAN+rVV10": {"on_each_member's_sign": {"agree": 4, "disagree": 0}, "on_each_pair's_order": {"agree": 3, "disagree": 0, "too_close_to_tell": 3}, "mean_difference": -0.289, "mean_absolute_difference_as_percent_of_the_mean_size": 24.9, "mean_absolute_difference_in_changes_between_members_as_percent_of_their_mean_size": 8.8}, "LDA against r²SCAN+rVV10": {"on_each_member's_sign": {"agree": 4, "disagree": 0}, "on_each_pair's_order": {"agree": 3, "disagree": 0, "too_close_to_tell": 3}, "mean_difference": -0.106, "mean_absolute_difference_as_percent_of_the_mean_size": 9.1, "mean_absolute_difference_in_changes_between_members_as_percent_of_their_mean_size": 4.8}, "one-shot HSE06 against r²SCAN+rVV10": {"on_each_member's_sign": {"agree": 4, "disagree": 0}, "on_each_pair's_order": {"agree": 3, "disagree": 0, "too_close_to_tell": 3}, "mean_difference": -0.325, "mean_absolute_difference_as_percent_of_the_mean_size": 28.0, "mean_absolute_difference_in_changes_between_members_as_percent_of_their_mean_size": 4.4}, "HSE06 against r²SCAN+rVV10": {"on_each_member's_sign": {"agree": 3, "disagree": 0}, "on_each_pair's_order": {"agree": 2, "disagree": 0, "too_close_to_tell": 1}, "mean_difference": -0.327, "mean_absolute_difference_as_percent_of_the_mean_size": 28.4, "mean_absolute_difference_in_changes_between_members_as_percent_of_their_mean_size": 4.2}}}, {"quantity": "the film's energy over the compound's usual crystal, against free HF and H2O at 0 K, in meV per cation", "methods_and_checks": ["Single points, in VASP unless another code is named, on r²SCAN+rVV10 structures that the learned potential PET-MAD searched, at 0 K with static nuclei. One-shot HSE06 is HSE06's energy and levels on r²SCAN+rVV10's orbitals, without self-consistency. It hasn't been checked against measurements. A search with twice the effort, from another seed, found a lower form, by over 0.02 J/m², in 3 of 34 films with an ending or moved ions that keep their phase. The largest gain was 0.09 J/m², or 8% of their mean surface energy. The records give the forms so found, but a film with no such start may have missed as much."], "members": [{"member": "4 layers", "note": "The bare film that its change counts from is only metastable, 0.52 J/m² over one that has left the phase, in r²SCAN+rVV10.", "r²SCAN+rVV10": 676.2, "r²SCAN": 558.4, "PBEsol": 526.7, "LDA": 620.0, "one-shot HSE06": 515.4, "HSE06": 514.1}, {"member": "6 layers", "note": "The bare film that its change counts from lies on another cut of the crystal, so that change includes rearranging the film from one cut to the other. The bare film that its change counts from is only metastable, 0.51 J/m² over one that has left the phase, in r²SCAN+rVV10.", "r²SCAN+rVV10": 501.2, "r²SCAN": 425.3, "PBEsol": 404.8, "LDA": 464.6, "one-shot HSE06": 401.8, "HSE06": 401.0}, {"member": "8 layers", "note": "The bare film that its change counts from is only metastable, 0.35 J/m² over one that has left the phase, in r²SCAN+rVV10.", "r²SCAN+rVV10": 384.7, "r²SCAN": 331.3, "PBEsol": 316.0, "LDA": 357.6, "one-shot HSE06": 316.6, "HSE06": 316.2}, {"member": "12 layers", "note": "The bare film that its change counts from lies on another cut of the crystal, so that change includes rearranging the film from one cut to the other. The bare film that its change counts from is only metastable, 0.46 J/m² over one that has left the phase, in r²SCAN+rVV10.", "r²SCAN+rVV10": 270.0, "r²SCAN": 239.4, "PBEsol": 229.7, "LDA": 253.9, "one-shot HSE06": 234.0}], "agreement": {"margin": 3.0, "all methods": {"on_each_member's_sign": {"agree": 4, "disagree": 0}, "on_each_pair's_order": {"agree": 6, "disagree": 0}}, "r²SCAN against r²SCAN+rVV10": {"on_each_member's_sign": {"agree": 4, "disagree": 0}, "on_each_pair's_order": {"agree": 6, "disagree": 0}, "mean_difference": -69.4, "mean_absolute_difference_as_percent_of_the_mean_size": 15.2, "mean_absolute_difference_in_changes_between_members_as_percent_of_their_mean_size": 21.3}, "PBEsol against r²SCAN+rVV10": {"on_each_member's_sign": {"agree": 4, "disagree": 0}, "on_each_pair's_order": {"agree": 6, "disagree": 0}, "mean_difference": -88.7, "mean_absolute_difference_as_percent_of_the_mean_size": 19.4, "mean_absolute_difference_in_changes_between_members_as_percent_of_their_mean_size": 26.6}, "LDA against r²SCAN+rVV10": {"on_each_member's_sign": {"agree": 4, "disagree": 0}, "on_each_pair's_order": {"agree": 6, "disagree": 0}, "mean_difference": -34.0, "mean_absolute_difference_as_percent_of_the_mean_size": 7.4, "mean_absolute_difference_in_changes_between_members_as_percent_of_their_mean_size": 9.7}, "one-shot HSE06 against r²SCAN+rVV10": {"on_each_member's_sign": {"agree": 4, "disagree": 0}, "on_each_pair's_order": {"agree": 6, "disagree": 0}, "mean_difference": -91.1, "mean_absolute_difference_as_percent_of_the_mean_size": 19.9, "mean_absolute_difference_in_changes_between_members_as_percent_of_their_mean_size": 30.4}, "HSE06 against r²SCAN+rVV10": {"on_each_member's_sign": {"agree": 3, "disagree": 0}, "on_each_pair's_order": {"agree": 3, "disagree": 0}, "mean_difference": -110.0, "mean_absolute_difference_as_percent_of_the_mean_size": 21.2, "mean_absolute_difference_in_changes_between_members_as_percent_of_their_mean_size": 32.1}}}, {"quantity": "the film's gap, in eV", "methods_and_checks": ["Single points, in VASP unless another code is named, on r²SCAN+rVV10 structures that the learned potential PET-MAD searched, at 0 K with static nuclei. One-shot HSE06 is HSE06's energy and levels on r²SCAN+rVV10's orbitals, without self-consistency. The crystals' ionisation energies in HSE06, one-shot or self-consistent, against 9 from photoemission on oxides and GaN: 7% off on average (our mark is 10%), and 3 are too large in size; the changes between them are 71% off (mark 50%), and 24 of 27 go the right way. This missed our marks. A search with twice the effort, from another seed, found a lower form, by over 0.02 J/m², in 3 of 34 films with an ending or moved ions that keep their phase. The largest gain was 0.09 J/m², or 8% of their mean surface energy. The records give the forms so found, but a film with no such start may have missed as much. One-shot gaps are wider than self-consistent ones by 10% in TiO2, 32% in CeO2, and within 5% of them in our other compounds that had both."], "members": [{"member": "4 layers", "note": "The bare film that its change counts from is only metastable, 0.52 J/m² over one that has left the phase, in r²SCAN+rVV10.", "r²SCAN+rVV10": 4.31, "one-shot HSE06": 5.52, "HSE06": 5.37}, {"member": "6 layers", "note": "The bare film that its change counts from lies on another cut of the crystal, so that change includes rearranging the film from one cut to the other. The bare film that its change counts from is only metastable, 0.51 J/m² over one that has left the phase, in r²SCAN+rVV10.", "r²SCAN+rVV10": 4.18, "one-shot HSE06": 5.4, "HSE06": 5.23}, {"member": "8 layers", "note": "The bare film that its change counts from is only metastable, 0.35 J/m² over one that has left the phase, in r²SCAN+rVV10.", "r²SCAN+rVV10": 4.12, "one-shot HSE06": 5.33, "HSE06": 5.12}, {"member": "12 layers", "note": "The bare film that its change counts from lies on another cut of the crystal, so that change includes rearranging the film from one cut to the other. The bare film that its change counts from is only metastable, 0.46 J/m² over one that has left the phase, in r²SCAN+rVV10.", "r²SCAN+rVV10": 3.96, "one-shot HSE06": 5.17}], "agreement": {"margin": 0.05, "all methods": {"on_each_member's_sign": {"agree": 4, "disagree": 0}, "on_each_pair's_order": {"agree": 6, "disagree": 0}}, "one-shot HSE06 against r²SCAN+rVV10": {"on_each_member's_sign": {"agree": 4, "disagree": 0}, "on_each_pair's_order": {"agree": 6, "disagree": 0}, "mean_difference": 1.21, "mean_absolute_difference_as_percent_of_the_mean_size": 29.3, "mean_absolute_difference_in_changes_between_members_as_percent_of_their_mean_size": 2.7}, "HSE06 against r²SCAN+rVV10": {"on_each_member's_sign": {"agree": 3, "disagree": 0}, "on_each_pair's_order": {"agree": 3, "disagree": 0}, "mean_difference": 1.04, "mean_absolute_difference_as_percent_of_the_mean_size": 24.7, "mean_absolute_difference_in_changes_between_members_as_percent_of_their_mean_size": 31.6}}}, {"quantity": "the crystal's ionisation energy through the film's faces, as their mean, in eV", "methods_and_checks": ["Single points, in VASP unless another code is named, on r²SCAN+rVV10 structures that the learned potential PET-MAD searched, at 0 K with static nuclei. One-shot HSE06 is HSE06's energy and levels on r²SCAN+rVV10's orbitals, without self-consistency. The crystals' ionisation energies in HSE06, one-shot or self-consistent, against 9 from photoemission on oxides and GaN: 7% off on average (our mark is 10%), and 3 are too large in size; the changes between them are 71% off (mark 50%), and 24 of 27 go the right way. This missed our marks. A search with twice the effort, from another seed, found a lower form, by over 0.02 J/m², in 3 of 34 films with an ending or moved ions that keep their phase. The largest gain was 0.09 J/m², or 8% of their mean surface energy. The records give the forms so found, but a film with no such start may have missed as much. One-shot gaps are wider than self-consistent ones by 10% in TiO2, 32% in CeO2, and within 5% of them in our other compounds that had both."], "members": [{"member": "4 layers", "note": "The bare film that its change counts from is only metastable, 0.52 J/m² over one that has left the phase, in r²SCAN+rVV10.", "r²SCAN+rVV10": 7.62, "one-shot HSE06": 8.37, "HSE06": 8.38}, {"member": "6 layers", "note": "The bare film that its change counts from lies on another cut of the crystal, so that change includes rearranging the film from one cut to the other. The bare film that its change counts from is only metastable, 0.51 J/m² over one that has left the phase, in r²SCAN+rVV10.", "r²SCAN+rVV10": 7.63, "one-shot HSE06": 8.39, "HSE06": 8.39}, {"member": "8 layers", "note": "The bare film that its change counts from is only metastable, 0.35 J/m² over one that has left the phase, in r²SCAN+rVV10.", "r²SCAN+rVV10": 7.61, "one-shot HSE06": 8.36, "HSE06": 8.36}, {"member": "12 layers", "note": "The bare film that its change counts from lies on another cut of the crystal, so that change includes rearranging the film from one cut to the other. The bare film that its change counts from is only metastable, 0.46 J/m² over one that has left the phase, in r²SCAN+rVV10.", "r²SCAN+rVV10": 7.6, "one-shot HSE06": 8.35}], "agreement": {"margin": 0.05, "all methods": {"on_each_member's_sign": {"agree": 4, "disagree": 0}, "on_each_pair's_order": {"agree": 0, "disagree": 0, "too_close_to_tell": 6}}, "one-shot HSE06 against r²SCAN+rVV10": {"on_each_member's_sign": {"agree": 4, "disagree": 0}, "on_each_pair's_order": {"agree": 0, "disagree": 0, "too_close_to_tell": 6}, "mean_difference": 0.752, "mean_absolute_difference_as_percent_of_the_mean_size": 9.9, "mean_absolute_difference_in_changes_between_members_as_percent_of_their_mean_size": null}, "HSE06 against r²SCAN+rVV10": {"on_each_member's_sign": {"agree": 3, "disagree": 0}, "on_each_pair's_order": {"agree": 0, "disagree": 0, "too_close_to_tell": 3}, "mean_difference": 0.757, "mean_absolute_difference_as_percent_of_the_mean_size": 9.9, "mean_absolute_difference_in_changes_between_members_as_percent_of_their_mean_size": null}}}, {"quantity": "the energy of the change from the bare film, against free HF and H2O at 0 K, in eV for each pair of charges", "methods_and_checks": ["Single points, in VASP unless another code is named, on r²SCAN+rVV10 structures that the learned potential PET-MAD searched, at 0 K with static nuclei. One-shot HSE06 is HSE06's energy and levels on r²SCAN+rVV10's orbitals, without self-consistency. It hasn't been checked against measurements. A search with twice the effort, from another seed, found a lower form, by over 0.02 J/m², in 3 of 34 films with an ending or moved ions that keep their phase. The largest gain was 0.09 J/m², or 8% of their mean surface energy. The records give the forms so found, but a film with no such start may have missed as much."], "members": [{"member": "4 layers", "note": "The bare film that its change counts from is only metastable, 0.52 J/m² over one that has left the phase, in r²SCAN+rVV10.", "r²SCAN+rVV10": -4.368, "r²SCAN": -4.29, "PBEsol": -4.041, "LDA": -4.37, "one-shot HSE06": -4.105, "HSE06": -4.107}, {"member": "6 layers", "note": "The bare film that its change counts from lies on another cut of the crystal, so that change includes rearranging the film from one cut to the other. The bare film that its change counts from is only metastable, 0.51 J/m² over one that has left the phase, in r²SCAN+rVV10.", "r²SCAN+rVV10": -4.331, "r²SCAN": -4.251, "PBEsol": -3.996, "LDA": -4.309, "one-shot HSE06": -4.065, "HSE06": -4.052}, {"member": "8 layers", "note": "The bare film that its change counts from is only metastable, 0.35 J/m² over one that has left the phase, in r²SCAN+rVV10.", "r²SCAN+rVV10": -3.985, "r²SCAN": -3.89, "PBEsol": -3.558, "LDA": -3.757, "one-shot HSE06": -3.645, "HSE06": -3.637}, {"member": "12 layers", "note": "The bare film that its change counts from lies on another cut of the crystal, so that change includes rearranging the film from one cut to the other. The bare film that its change counts from is only metastable, 0.46 J/m² over one that has left the phase, in r²SCAN+rVV10.", "r²SCAN+rVV10": -5.08, "r²SCAN": -4.951, "PBEsol": -4.676, "LDA": -4.971, "one-shot HSE06": -4.637}], "agreement": {"margin": 0.03, "all methods": {"on_each_member's_sign": {"agree": 4, "disagree": 0}, "on_each_pair's_order": {"agree": 6, "disagree": 0}}, "r²SCAN against r²SCAN+rVV10": {"on_each_member's_sign": {"agree": 4, "disagree": 0}, "on_each_pair's_order": {"agree": 6, "disagree": 0}, "mean_difference": 0.0955, "mean_absolute_difference_as_percent_of_the_mean_size": 2.2, "mean_absolute_difference_in_changes_between_members_as_percent_of_their_mean_size": 5.1}, "PBEsol against r²SCAN+rVV10": {"on_each_member's_sign": {"agree": 4, "disagree": 0}, "on_each_pair's_order": {"agree": 6, "disagree": 0}, "mean_difference": 0.373, "mean_absolute_difference_as_percent_of_the_mean_size": 8.4, "mean_absolute_difference_in_changes_between_members_as_percent_of_their_mean_size": 11.1}, "LDA against r²SCAN+rVV10": {"on_each_member's_sign": {"agree": 4, "disagree": 0}, "on_each_pair's_order": {"agree": 6, "disagree": 0}, "mean_difference": 0.0893, "mean_absolute_difference_as_percent_of_the_mean_size": 2.0, "mean_absolute_difference_in_changes_between_members_as_percent_of_their_mean_size": 23.4}, "one-shot HSE06 against r²SCAN+rVV10": {"on_each_member's_sign": {"agree": 4, "disagree": 0}, "on_each_pair's_order": {"agree": 6, "disagree": 0}, "mean_difference": 0.328, "mean_absolute_difference_as_percent_of_the_mean_size": 7.4, "mean_absolute_difference_in_changes_between_members_as_percent_of_their_mean_size": 18.5}, "HSE06 against r²SCAN+rVV10": {"on_each_member's_sign": {"agree": 3, "disagree": 0}, "on_each_pair's_order": {"agree": 3, "disagree": 0}, "mean_difference": 0.296, "mean_absolute_difference_as_percent_of_the_mean_size": 7.0, "mean_absolute_difference_in_changes_between_members_as_percent_of_their_mean_size": 22.7}}}, {"quantity": "the mean surface stress, in N/m", "methods_and_checks": ["Single points, in VASP unless another code is named, on r²SCAN+rVV10 structures that the learned potential PET-MAD searched, at 0 K with static nuclei. One-shot HSE06 is HSE06's energy and levels on r²SCAN+rVV10's orbitals, without self-consistency. It hasn't been checked against measurements. A search with twice the effort, from another seed, found a lower form, by over 0.02 J/m², in 3 of 34 films with an ending or moved ions that keep their phase. The largest gain was 0.09 J/m², or 8% of their mean surface energy. The records give the forms so found, but a film with no such start may have missed as much."], "members": [{"member": "4 layers", "note": "The bare film that its change counts from is only metastable, 0.52 J/m² over one that has left the phase, in r²SCAN+rVV10.", "r²SCAN+rVV10": 1.32}, {"member": "6 layers", "note": "The bare film that its change counts from lies on another cut of the crystal, so that change includes rearranging the film from one cut to the other. The bare film that its change counts from is only metastable, 0.51 J/m² over one that has left the phase, in r²SCAN+rVV10.", "r²SCAN+rVV10": 1.68}, {"member": "8 layers", "note": "The bare film that its change counts from is only metastable, 0.35 J/m² over one that has left the phase, in r²SCAN+rVV10.", "r²SCAN+rVV10": 1.68}, {"member": "12 layers", "note": "The bare film that its change counts from lies on another cut of the crystal, so that change includes rearranging the film from one cut to the other. The bare film that its change counts from is only metastable, 0.46 J/m² over one that has left the phase, in r²SCAN+rVV10.", "r²SCAN+rVV10": 1.85}]}, {"quantity": "the vacuum's level beside the polarisation's negative face, over that beside its positive one, in eV", "methods_and_checks": ["Single points, in VASP unless another code is named, on r²SCAN+rVV10 structures that the learned potential PET-MAD searched, at 0 K with static nuclei. One-shot HSE06 is HSE06's energy and levels on r²SCAN+rVV10's orbitals, without self-consistency. It hasn't been checked against measurements. A search with twice the effort, from another seed, found a lower form, by over 0.02 J/m², in 3 of 34 films with an ending or moved ions that keep their phase. The largest gain was 0.09 J/m², or 8% of their mean surface energy. The records give the forms so found, but a film with no such start may have missed as much."], "members": [{"member": "4 layers", "note": "The bare film that its change counts from is only metastable, 0.52 J/m² over one that has left the phase, in r²SCAN+rVV10.", "r²SCAN+rVV10": -1.87, "r²SCAN": -1.88, "PBEsol": -1.75, "LDA": -1.74}, {"member": "6 layers", "note": "The bare film that its change counts from lies on another cut of the crystal, so that change includes rearranging the film from one cut to the other. The bare film that its change counts from is only metastable, 0.51 J/m² over one that has left the phase, in r²SCAN+rVV10.", "r²SCAN+rVV10": -1.93, "r²SCAN": -1.94, "PBEsol": -1.81, "LDA": -1.79}, {"member": "8 layers", "note": "The bare film that its change counts from is only metastable, 0.35 J/m² over one that has left the phase, in r²SCAN+rVV10.", "r²SCAN+rVV10": -2.03, "r²SCAN": -2.04, "PBEsol": -1.9, "LDA": -1.87}, {"member": "12 layers", "note": "The bare film that its change counts from lies on another cut of the crystal, so that change includes rearranging the film from one cut to the other. The bare film that its change counts from is only metastable, 0.46 J/m² over one that has left the phase, in r²SCAN+rVV10.", "r²SCAN+rVV10": -2.18, "r²SCAN": -2.2, "PBEsol": -2.02, "LDA": -2.0}], "agreement": {"margin": 0.05, "all methods": {"on_each_member's_sign": {"agree": 4, "disagree": 0}, "on_each_pair's_order": {"agree": 5, "disagree": 0, "too_close_to_tell": 1}}, "r²SCAN against r²SCAN+rVV10": {"on_each_member's_sign": {"agree": 4, "disagree": 0}, "on_each_pair's_order": {"agree": 6, "disagree": 0}, "mean_difference": -0.0125, "mean_absolute_difference_as_percent_of_the_mean_size": 0.6, "mean_absolute_difference_in_changes_between_members_as_percent_of_their_mean_size": 2.9}, "PBEsol against r²SCAN+rVV10": {"on_each_member's_sign": {"agree": 4, "disagree": 0}, "on_each_pair's_order": {"agree": 6, "disagree": 0}, "mean_difference": 0.133, "mean_absolute_difference_as_percent_of_the_mean_size": 6.6, "mean_absolute_difference_in_changes_between_members_as_percent_of_their_mean_size": 12.6}, "LDA against r²SCAN+rVV10": {"on_each_member's_sign": {"agree": 4, "disagree": 0}, "on_each_pair's_order": {"agree": 5, "disagree": 0, "too_close_to_tell": 1}, "mean_difference": 0.152, "mean_absolute_difference_as_percent_of_the_mean_size": 7.6, "mean_absolute_difference_in_changes_between_members_as_percent_of_their_mean_size": 16.5}}}, {"quantity": "the polar shift in the film's middle, as a percentage of the crystal's", "methods_and_checks": ["Single points, in VASP unless another code is named, on r²SCAN+rVV10 structures that the learned potential PET-MAD searched, at 0 K with static nuclei. One-shot HSE06 is HSE06's energy and levels on r²SCAN+rVV10's orbitals, without self-consistency. It hasn't been checked against measurements. A search with twice the effort, from another seed, found a lower form, by over 0.02 J/m², in 3 of 34 films with an ending or moved ions that keep their phase. The largest gain was 0.09 J/m², or 8% of their mean surface energy. The records give the forms so found, but a film with no such start may have missed as much."], "members": [{"member": "4 layers", "note": "The bare film that its change counts from is only metastable, 0.52 J/m² over one that has left the phase, in r²SCAN+rVV10.", "r²SCAN+rVV10": 110.0}, {"member": "6 layers", "note": "The bare film that its change counts from lies on another cut of the crystal, so that change includes rearranging the film from one cut to the other. The bare film that its change counts from is only metastable, 0.51 J/m² over one that has left the phase, in r²SCAN+rVV10.", "r²SCAN+rVV10": 106.0}, {"member": "8 layers", "note": "The bare film that its change counts from is only metastable, 0.35 J/m² over one that has left the phase, in r²SCAN+rVV10.", "r²SCAN+rVV10": 104.0}, {"member": "12 layers", "note": "The bare film that its change counts from lies on another cut of the crystal, so that change includes rearranging the film from one cut to the other. The bare film that its change counts from is only metastable, 0.46 J/m² over one that has left the phase, in r²SCAN+rVV10.", "r²SCAN+rVV10": 103.0}]}]}